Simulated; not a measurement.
{"formula": "Cr3Ir", "space_group": "Pm-3n", "property": "sound speeds, the Debye temperature, and rough estimates of the thermal conductivity", "method": {"name": "Christoffel's equation for sound, starting from the crystal as relaxed in revPBE", "program": "dft", "run_in": "revPBE", "by_quantity": ["Debye temperature, longitudinal speed of sound, transverse speed of sound: revPBE, from the elastic constants"], "in_general": "The elastic constants, from strained cells in the ground state's own method, give the speeds and the Debye temperature. Cahill's model gives the conductivity of a glass, and Slack's formula a rough one for the crystal, with no scattering calculated and the anharmonicity guessed from Poisson's ratio. In our test on 51 measured crystals, with r²SCAN's elastic constants, Slack's was typically off by a factor of 2.6, either way. The ground state's own program gives the stresses. Our own scripts fit the elastic constants to them, and apply the published formulas."}, "values": {"longitudinal_sound_speed_of_a_polycrystal_in_km/s": 5.53, "shear_sound_speed_of_a_polycrystal_in_km/s": 3.06, "Debye_mean_of_the_sound_speeds_in_km/s": 3.4, "highest_sound_speed_in_any_direction_in_km/s": 5.86, "lowest_sound_speed_in_any_direction_in_km/s": 2.81, "acoustic_impedance_of_a_polycrystal_in_MRayl": 61.5, "Debye_temperature_from_the_elastic_constants_in_K": 431, "least_lattice_thermal_conductivity_at_300_K_by_Cahill's_model_in_W/(m_K)": 1.03, "lattice_thermal_conductivity_at_300_K_by_Slack's_formula_in_W/(m_K)": null}, "structure": {"cell": {"a": 4.701}, "sites": [["Cr", "6c", 0.25, 0, 0.5], ["Ir", "2a", 0, 0, 0]], "relaxed_in": "revPBE", "starting_structure": "a measured one from the Crystallography Open Database"}, "notes_on_the_results": {"notes": ["Sound, from the elastic constants by the DFT code's revPBE: in a polycrystal 5.53 km/s lengthwise and 3.06 in shear, from a bulk modulus of 201 GPa, a shear modulus of 105 GPa and a density of 11.13 g/cm³. Its acoustic impedance is 61.5 MRayl.", "The three waves' speeds in km/s are 5.86, 2.81 and 2.81 along a. Over all directions they range from 2.81 to 5.86.", "Debye temperature: 431 K, from a mean speed of 3.40 km/s, which is over the single crystal's directions and weights the slowest waves most.", "Cahill's model gives 1.03 W/(m K) at 300 K for the conductivity that its lattice would have as a glass, which is roughly the least that it could have.", "In revPBE it is a metal, whose electrons carry and scatter heat, so Slack's estimate is left out."]}, "run_times": {"this_calculation": ["revPBE relaxation in a fixed cell for the elastic constants, 5 runs (8 atoms, 15×15×15 k-mesh, spin-polarised): from 42 s (1 step) to 8.2 min (5 steps) on 16 vCPUs (AMD EPYC), summing to 28 min."]}}